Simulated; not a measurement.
{"material": "amorphous SiO₂/largely crystalline HfO₂ with an oxide layer of 50% La and 50% Ta", "family": "dipole layers between amorphous silica and largely crystalline hafnia", "design": {"dopant": "La", "codopant": "Ta", "share": 50}, "added_cations_1e14_per_cm2": {"La": 3.63, "Ta": 3.63}, "method": "Learned potentials made this structure. NEP89 quenched the two films, and PET-MAD relaxed them, and then, with every mass set to 25 u, melted the middle of the stack at 5000 K, held it at 3200 K for 4.5 ps, cooled it to 1400 K in 9 ps and then to 100 K, and relaxed it. r²SCAN at 500 eV (PAW, Γ point, dipole correction) then relaxed it for up to 12 steps, towards 0.12 eV/Å. Atoms tagged 0 stayed where the potentials put them, and those tagged 2 moved as one body. The undoped stacks' and crystalline oxides' values were calculated beforehand in the DFT code, with the same PAW files. A threshold shift is the vacuum step of a blank, which is the same stack with a layer of HfO₂, less this stack's.", "check_against_measurements": "This method missed its check: for six elements, differences between mean shifts were 0.32 V off, where 0.25 was allowed and predicting no change gives 0.44. That supports a large change's direction, and not its size. The other quantities are unchecked.", "limits": "There is no silicon channel, gate metal or fixed charge, and the layer was put at the interface by hand. The potentials have no explicit long-range electrostatics. PET-MAD's energies favour large dipoles more than r²SCAN's do, so it probably exaggerates differences between layers. The slab's free faces can set its gap. The melt's height is fixed by an assumed volume for each oxide, which the added thickness mostly repeats.", "note": "This is one small glass. Its step scatters from glass to glass by 0.6 to 1.2 V, depending on the layer, so only the mean of many is a prediction. A state's shares are as the DFT code divides it among the atoms, and another division would give other shares.", "zero_of_the_shifts": "The blank only adds HfO₂ to HfO₂, which should shift nothing, yet its vacuum step lies 0.26 ± 0.05 V from that of the stack with no layer, for an unknown cause. So the zero of these shifts is unsure by about that much, and those from the blank were mostly more negative than the measured ones.", "threshold_shift_of_all_cells_V": {"mean": -0.384, "standard_error": 0.066, "cells": 128, "mean_from_the_stack_with_no_layer": -0.119}, "r2SCAN": {"vacuum_step_hafnia_less_silica_eV": -0.337, "slab_gap_eV": 3.705, "highest_filled_state_shares": {"O": 0.95, "Si": 0.0, "Hf": 0.05, "La": 0.0, "Ta": 0.0}, "lowest_empty_state_shares": {"O": 0.49, "Si": 0.33, "Hf": 0.02, "La": 0.02, "Ta": 0.13}, "threshold_shift_V": -1.281, "largest_force_left_eV_per_angstrom": 0.108, "dopants": {"La": {"effective_coordination_number": 5.4, "oxygen_bond_angstrom": 2.427, "share_of_its_oxygens_on_Si": 0.45, "share_of_its_oxygens_on_Hf": 0.55}, "Ta": {"effective_coordination_number": 5.75, "oxygen_bond_angstrom": 1.985, "share_of_its_oxygens_on_Si": 0.15, "share_of_its_oxygens_on_Hf": 0.75}}, "Si_O_Si_bridges": 43, "oxygens_on_one_Si": 10, "O_O_bonds": 0}, "structure_from_the_learned_potentials": {"cell_angstrom": [10.5, 10.5, 30.0], "elements": "O O O O O O Si Si O Si Si O Si Si O O O Si O O O O O Si O Si O O O O O O Si O O Si Si Si O Si O O O O Si O O O Si O O Si Si Si O Si O O O Si O Si O O O Si O O O Si O O O Hf O Hf O O Hf O O O O O Hf Hf O O O O O O Hf O Hf O O O O Hf O O O O O O Hf Hf Hf Hf O O Hf O O O Hf Hf O O O Hf O O O Hf Hf Hf O Hf O O O Hf Hf O O Hf O O O O O Hf O O O O O O O O O O O O La La Ta La La O Ta O O Ta Ta O", "tags": "010010110101110000001111100001100101110110010101000011100010001111111111211221122212122212112112111122211112121122222122212122222121121112112111111111111111111111111111", "positions_angstrom": [[6.141, 8.973, 7.511], [0.325, 3.759, 12.241], [9.391, 1.949, 9.271], [10.166, 5.298, 6.465], [10.41, 7.63, 9.968], [6.963, 2.756, 8.623], [8.363, 3.189, 9.394], [0.237, 8.251, 14.385], [1.742, 6.793, 5.693], [4.472, 8.793, 10.71], [8.683, 5.002, 7.071], [8.883, 0.357, 11.36], [9.37, 4.369, 11.853], [2.624, 7.262, 12.529], [5.403, 3.307, 6.666], [3.148, 7.397, 7.87], [1.824, 9.548, 8.194], [3.17, 6.574, 6.465], [3.683, 3.306, 8.643], [4.172, 9.455, 9.26], [5.276, 9.953, 11.565], [8.562, 5.095, 13.111], [8.561, 7.6, 11.916], [4.151, 3.394, 10.293], [5.232, 7.362, 10.491], [0.199, 6.823, 6.215], [8.494, 9.266, 6.787], [4.538, 7.1, 5.737], [6.724, 8.22, 5.216], [10.324, 9.799, 14.29], [2.172, 5.906, 11.737], [7.877, 6.436, 6.85], [0.592, 8.653, 8.781], [2.763, 3.485, 11.144], [10.077, 9.801, 9.264], [9.045, 0.409, 9.773], [8.256, 6.712, 13.266], [5.237, 6.441, 14.305], [7.638, 0.006, 9.025], [9.05, 6.878, 10.502], [3.073, 8.406, 11.455], [3.407, 5.007, 6.717], [8.854, 4.558, 8.644], [1.237, 7.723, 13.221], [5.357, 8.448, 6.154], [9.829, 5.54, 10.893], [4.016, 9.436, 6.496], [3.879, 1.298, 12.985], [8.147, 7.855, 6.005], [7.968, 3.675, 6.386], [6.979, 1.038, 6.678], [7.304, 10.127, 7.499], [5.172, 1.062, 12.019], [5.87, 5.952, 9.971], [6.985, 2.401, 20.634], [4.506, 4.257, 7.632], [0.11, 7.644, 7.617], [5.345, 5.358, 8.546], [5.226, 4.843, 14.548], [3.329, 9.028, 7.944], [9.567, 7.525, 5.237], [6.842, 2.643, 7.014], [8.31, 3.46, 11.018], [6.692, 6.941, 13.652], [2.917, 10.0, 14.764], [3.55, 0.912, 14.521], [5.179, 4.654, 10.794], [0.99, 7.921, 15.766], [7.5, 6.349, 9.986], [1.865, 4.367, 12.154], [9.222, 7.458, 14.342], [4.893, 2.008, 10.72], [10.317, 3.456, 24.782], [3.107, 9.103, 19.408], [6.828, 5.438, 20.938], [10.316, 10.146, 23.257], [5.066, 9.028, 22.97], [3.993, 3.596, 16.671], [4.801, 5.892, 20.414], [5.065, 6.306, 22.771], [5.066, 3.776, 22.961], [6.814, 3.456, 24.78], [10.173, 2.315, 20.228], [8.566, 9.031, 22.964], [5.307, 1.01, 20.619], [6.816, 4.894, 23.251], [10.318, 6.262, 24.722], [10.314, 1.012, 24.734], [6.892, 10.399, 21.215], [1.565, 9.026, 22.965], [10.372, 5.061, 21.215], [3.133, 5.022, 21.172], [1.565, 7.554, 24.354], [3.166, 10.296, 21.119], [4.962, 0.167, 17.395], [8.567, 3.781, 22.968], [6.92, 10.094, 17.031], [1.396, 10.321, 19.178], [0.753, 5.258, 18.875], [10.129, 9.032, 19.463], [5.074, 1.055, 22.773], [8.566, 6.308, 22.768], [3.313, 8.702, 24.784], [5.519, 6.591, 18.504], [3.346, 7.398, 20.366], [3.262, 1.348, 17.718], [6.957, 3.675, 19.027], [1.566, 2.307, 24.359], [8.776, 6.175, 20.628], [5.065, 7.555, 24.357], [3.547, 9.226, 17.436], [4.939, 1.093, 15.433], [10.318, 4.892, 23.251], [3.316, 6.259, 24.726], [1.57, 6.303, 22.768], [10.314, 8.703, 24.781], [3.316, 10.14, 23.256], [0.92, 6.4, 17.161], [6.815, 6.262, 24.725], [6.816, 8.704, 24.783], [8.567, 1.061, 22.773], [1.561, 1.284, 20.596], [1.568, 3.774, 22.964], [10.455, 7.57, 20.84], [3.317, 3.453, 24.781], [3.317, 4.892, 23.251], [8.565, 7.558, 24.353], [5.067, 2.308, 24.355], [3.318, 1.011, 24.726], [8.559, 1.152, 20.75], [1.562, 1.054, 22.776], [5.088, 4.007, 19.692], [4.994, 9.969, 19.347], [6.816, 10.146, 23.258], [10.303, 3.394, 18.467], [10.303, 10.359, 21.138], [8.699, 4.676, 19.175], [8.566, 2.308, 24.36], [9.646, 9.464, 17.215], [1.719, 2.854, 19.055], [6.82, 1.014, 24.733], [1.302, 7.822, 18.644], [0.817, 4.153, 16.503], [1.499, 6.216, 20.525], [10.416, 1.583, 17.24], [8.452, 7.734, 19.345], [3.96, 6.991, 13.458], [9.516, 6.403, 16.951], [2.868, 5.777, 16.062], [5.494, 1.906, 18.556], [5.344, 7.021, 15.856], [8.198, 1.282, 15.359], [8.229, 2.442, 17.998], [6.329, 4.467, 17.128], [8.664, 0.049, 19.127], [2.479, 2.037, 15.11], [8.238, 10.345, 13.345], [1.479, 10.301, 16.525], [3.613, 2.997, 18.703], [7.684, 7.647, 17.203], [6.386, 2.873, 15.109], [3.418, 5.163, 18.512], [8.686, 0.667, 17.156], [2.302, 4.319, 13.717], [3.517, 2.132, 20.478], [2.393, 3.932, 15.545], [4.699, 5.563, 17.078], [6.462, 1.445, 12.927]]}, "structure_after_r2SCAN": {"cell_angstrom": [10.5, 10.5, 30.0], "elements": "O O O O O O Si Si O Si Si O Si Si O O O Si O O O O O Si O Si O O O O O O Si O O Si Si Si O Si O O O O Si O O O Si O O Si Si Si O Si O O O Si O Si O O O Si O O O Si O O O Hf O Hf O O Hf O O O O O Hf Hf O O O O O O Hf O Hf O O O O Hf O O O O O O Hf Hf Hf Hf O O Hf O O O Hf Hf O O O Hf O O O Hf Hf Hf O Hf O O O Hf Hf O O Hf O O O O O Hf O O O O O O O O O O O O La La Ta La La O Ta O O Ta Ta O", "tags": "010010110101110000001111100001100101110110010101000011100010001111111111211221122212122212112112111122211112121122222122212122222121121112112111111111111111111111111111", "positions_angstrom": [[6.141, 8.973, 7.511], [0.326, 3.61, 12.113], [9.391, 1.949, 9.271], [10.166, 5.298, 6.465], [10.336, 7.627, 9.962], [6.963, 2.756, 8.623], [8.36, 3.181, 9.38], [0.192, 7.929, 14.366], [1.742, 6.793, 5.693], [4.452, 8.698, 10.692], [8.683, 5.002, 7.071], [8.914, 0.354, 11.354], [9.39, 4.28, 11.81], [2.618, 7.066, 12.51], [5.403, 3.307, 6.666], [3.148, 7.397, 7.87], [1.824, 9.548, 8.194], [3.17, 6.574, 6.465], [3.683, 3.306, 8.643], [4.172, 9.455, 9.26], [5.308, 9.813, 11.527], [8.59, 4.94, 13.088], [8.475, 7.472, 11.953], [4.187, 3.289, 10.285], [5.229, 7.291, 10.449], [0.199, 6.823, 6.215], [8.494, 9.266, 6.787], [4.538, 7.1, 5.737], [6.724, 8.22, 5.216], [10.322, 9.494, 14.284], [2.215, 5.716, 11.677], [7.877, 6.436, 6.85], [0.592, 8.653, 8.781], [2.791, 3.301, 11.11], [10.077, 9.801, 9.264], [9.049, 0.411, 9.776], [8.181, 6.513, 13.271], [5.159, 6.096, 14.305], [7.638, 0.006, 9.025], [9.029, 6.822, 10.522], [3.08, 8.248, 11.461], [3.407, 5.007, 6.717], [8.854, 4.558, 8.644], [1.186, 7.443, 13.172], [5.357, 8.448, 6.154], [9.84, 5.501, 10.902], [4.016, 9.436, 6.496], [3.834, 1.026, 12.914], [8.147, 7.855, 6.005], [7.968, 3.675, 6.386], [6.979, 1.038, 6.678], [7.304, 10.127, 7.499], [5.168, 0.909, 11.989], [5.877, 5.88, 9.982], [6.738, 1.782, 20.589], [4.506, 4.257, 7.632], [0.11, 7.644, 7.617], [5.345, 5.358, 8.546], [5.166, 4.491, 14.446], [3.329, 9.028, 7.944], [9.567, 7.525, 5.237], [6.842, 2.643, 7.014], [8.268, 3.444, 10.986], [6.624, 6.656, 13.696], [2.803, 9.624, 14.626], [3.436, 0.543, 14.414], [5.203, 4.56, 10.776], [0.882, 7.5, 15.745], [7.498, 6.286, 9.975], [1.88, 4.184, 12.099], [9.142, 7.238, 14.345], [4.937, 1.901, 10.706], [10.065, 2.782, 24.696], [2.882, 8.508, 19.309], [6.607, 4.81, 20.842], [10.063, 9.473, 23.171], [4.814, 8.354, 22.883], [3.839, 3.143, 16.586], [4.553, 5.318, 20.413], [4.813, 5.632, 22.684], [4.814, 3.103, 22.874], [6.561, 2.783, 24.694], [9.922, 1.695, 20.164], [8.313, 8.358, 22.878], [5.075, 0.418, 20.548], [6.563, 4.221, 23.164], [10.066, 5.589, 24.636], [10.061, 0.339, 24.648], [6.64, 9.758, 21.12], [1.312, 8.353, 22.879], [10.139, 4.431, 21.12], [2.882, 4.4, 21.09], [1.312, 6.88, 24.268], [2.899, 9.664, 21.03], [4.731, -0.336, 17.299], [8.314, 3.108, 22.882], [6.7, 9.586, 16.95], [1.183, 9.766, 19.07], [0.489, 4.723, 18.768], [9.93, 8.43, 19.392], [4.821, 0.382, 22.687], [8.313, 5.635, 22.681], [3.06, 8.029, 24.698], [5.214, 6.114, 18.534], [3.106, 6.813, 20.321], [3.026, 0.875, 17.559], [6.71, 3.113, 19.023], [1.313, 1.634, 24.272], [8.561, 5.575, 20.546], [4.813, 6.882, 24.271], [3.308, 8.742, 17.332], [4.792, 0.687, 15.371], [10.065, 4.219, 23.165], [3.064, 5.586, 24.64], [1.318, 5.63, 22.682], [10.062, 8.03, 24.695], [3.063, 9.467, 23.17], [0.722, 5.886, 17.067], [6.562, 5.589, 24.639], [6.564, 8.031, 24.696], [8.314, 0.388, 22.687], [1.332, 0.678, 20.526], [1.315, 3.101, 22.878], [10.231, 6.962, 20.774], [3.064, 2.78, 24.695], [3.064, 4.219, 23.165], [8.312, 6.885, 24.266], [4.815, 1.635, 24.269], [3.066, 0.338, 24.639], [8.31, 0.518, 20.673], [1.309, 0.381, 22.69], [4.836, 3.454, 19.64], [4.742, 9.428, 19.242], [6.564, 9.473, 23.172], [10.077, 2.834, 18.458], [10.064, 9.726, 21.051], [8.472, 4.094, 19.099], [8.314, 1.635, 24.273], [9.452, 8.95, 17.113], [1.483, 2.304, 19.033], [6.568, 0.34, 24.647], [1.104, 7.246, 18.603], [0.67, 3.683, 16.378], [1.273, 5.607, 20.446], [10.167, 1.115, 17.196], [8.269, 7.127, 19.241], [3.928, 6.74, 13.453], [9.336, 5.886, 16.776], [2.722, 5.358, 16.045], [5.231, 1.373, 18.498], [5.217, 6.59, 15.879], [8.027, 0.804, 15.323], [7.928, 1.832, 18.002], [6.141, 4.027, 17.139], [8.444, -0.578, 19.052], [2.32, 1.646, 14.96], [8.256, 10.092, 13.282], [1.309, 9.934, 16.438], [3.37, 2.47, 18.635], [7.514, 7.15, 17.104], [6.251, 2.487, 15.124], [3.152, 4.581, 18.45], [8.462, 0.124, 17.115], [2.27, 4.057, 13.655], [3.284, 1.519, 20.382], [2.259, 3.515, 15.454], [4.496, 5.099, 17.083], [6.438, 1.262, 12.922]]}, "run_times": ["melt and quench of 2 cells with the learned potential PET-MAD, 64 runs (168 atoms): 2,310 to 6,753 s each on 4 vCPUs (AMD EPYC, Intel Xeon).", "r²SCAN relaxation, 128 runs (168 atoms): 128 to 709 s each on 16 vCPUs (AMD EPYC, Intel Xeon).", "HSE06 single point, 4 runs (168 atoms): 451 to 754 s each on 16 vCPUs (AMD EPYC)."]}